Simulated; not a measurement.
{"formula": "Tl2PaSbO6", "space_group": "Fm-3m", "property": "band gap", "method": {"name": "HSE06, without phonons or spin–orbit coupling, but for the values that name the coupling", "program": "dft", "known_error": "In our three tests on gaps that end in an empty f level, HSE06 without spin–orbit coupling lay 0 to 1.1 eV above the measured optical gap."}, "notes": ["The change that spin–orbit coupling makes to the gap is from HSE06 made self-consistent with it.", "The remaining notes are on the crystal's structure and ground state.", "Few compounds of Pa have been made, so a missing competing phase is likelier than usual."], "structure": {"cell": {"a": 8.401}, "sites": [["Tl", "8c", 0.25, 0.25, 0.25], ["Pa", "4a", 0, 0, 0], ["Sb", "4b", 0.5, 0.5, 0.5], ["O", "24e", 0.2607, 0, 0]], "relaxed_in": "r²SCAN", "starting_structure": "a calculated one from the Alexandria database"}, "values": {"band_gap_eV": 3.07, "gap_type": "indirect", "valence_top_at": "X", "conduction_bottom_at": "L", "least_direct_gap_eV": 3.18, "least_direct_gap_at": "X", "band_gap_with_spin_orbit_eV": 3.05, "least_direct_gap_with_spin_orbit_eV": 3.09}, "ground_state": {"method": "r²SCAN", "program": "dft", "energy_above_hull_meV_per_atom": 32, "band_gap_eV": 2.03, "band_gap_with_spin_orbit_eV": 1.94, "magnetic_order": "none"}, "run_times": {"this_property": ["HSE06 single point (10 atoms, 4×4×4 k-mesh): 11 s on 16 vCPUs (Intel Xeon).", "HSE06 single point with band energies (10 atoms, 3×3×3 k-mesh, bands at 2 k-points): 18 s on 16 vCPUs (Intel Xeon).", "HSE06+SOC single point with band energies (10 atoms, 3×3×3 k-mesh, bands at 2 k-points): 67 s on 16 vCPUs (Intel Xeon).", "Together these used 26 vCPU-minutes."]}}